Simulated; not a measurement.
{"formula": "ErCrO4", "space_group": "I4_1/a", "property": "altermagnetism and spin splitting", "method": {"name": "r²SCAN+U (U = 1 eV on Cr)", "program": "our DFT code", "known_error": "Its classing of a given order agreed with a second analysis for all 137 antiferromagnets in our tests, so it is as sure as the calculated order and structure."}, "notes": ["These values belong to the calculated collinear order, which may well not be the real one, and another order would have others.", "In the calculated order, spins are opposed in all of the Cr–Cr pairs at 3.72 Å and in none at 4.96 Å. The real crystal's pattern can be another.", "The class leaves out the moments of the 4f electrons that are held in the core, and so holds only while those have no order of their own.", "The remaining notes are on the crystal's structure and ground state.", "A real form can lie above another if it is made at high pressure or temperature. DFT can also misrank two forms, as r²SCAN puts rutile above anatase, and hcp Co above bcc.", "Er is calculated as trivalent, with its 4f electrons held in the core, so their moment and levels are left out. Its PAW file is pslibrary's, regenerated with an added f projector that was set by agreement with VASP.", "r²SCAN+U can choose the wrong magnetic order, or give one to a crystal that really has none."], "caution": "The crystal's structure or ground state is in some doubt; see the notes after the results.", "structure": {"origin_choice": 2, "cell": {"a": 4.963, "c": 11.11}, "sites": [["Er", "4a", 0, 0.25, 0.125], ["Cr", "4b", 0, 0.25, 0.625], ["O", "16f", 0.1458, 0.0085, 0.297]], "relaxed_in": "r²SCAN+U (U = 1 eV on Cr)", "starting_structure": "a calculated one from the Materials Project"}, "values": {"is_altermagnet_without_4f_moments": false, "largest_spin_moment_within_a_sphere_without_4f_moments_μB": 0.8}, "ground_state": {"method": "r²SCAN+U", "program": "our DFT code", "energy_above_hull_meV_per_atom": 10, "magnetic_order_without_4f_moments": "antiferromagnetic", "kind_of_order_is_decided_in_this_method": false}, "notes_on_the_results": {"notes": ["It isn't an altermagnet, since an inversion takes one spin's atoms to the other's, which makes the two spins' bands the same at every k-point. None of the orders that were searched is one.", "The remaining notes are on the crystal's structure and ground state.", "The crystal lies 10 meV per atom above another structure of this formula, one from the Materials Project in space group I4_1/amd.", "The magnetic order is undecided, since the lowest states are too close to rank with confidence.", "The gap depends on the order: in r²SCAN+U and on the same k-points, another state, with a net moment of 1.0 μB per formula unit, has a gap that is 0.31 eV narrower.", "In our tests on oxides of tetravalent or pentavalent Cr, so narrow a gap in r²SCAN with a U was typically a quarter of HSE06's. So it may be several times too narrow, though the only one that we could set against measurement was too wide."]}}